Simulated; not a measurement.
{"formula": "Cs8Sb2Te", "space_group": "Immm", "property": "relaxed structure and formation energy", "method": {"name": "r²SCAN+rVV10", "program": "dft"}, "notes": ["A learned potential took the relaxation's first steps, and DFT finished it. No distortion of lower symmetry was looked for, except any that an order of spins or orbitals brings, so the crystal may be unstable against one.", "The values with spin–orbit coupling rest on a further run, with no atom moved. All the others leave it out.", "The hull is built from a list of measured and predicted phases of these elements, in the same method. Most of those were relaxed by a learned potential and then loosely by DFT, which in a few left the potential's cell as it was.", "A label such as Cs1 counts that element's sites, in the structure's order.", "The formation energy is relative to bcc Cs, rhombohedral Sb and trigonal Te.", "Our list of phases has no other structure of this formula, so none was compared.", "Without spin–orbit coupling, a narrow gap in r²SCAN+rVV10 of a compound of Sb, Te, Hg or Tl can be too wide as well as too narrow."], "values": {"formation_energy_eV_per_atom": -0.758, "energy_above_hull_meV_per_atom": 5, "cohesive_energy_eV_per_atom": 2.06, "band_gap_eV": 0.78, "gap_is_direct": false, "least_direct_gap_eV": 1.03, "density_g_per_cm3": 4.36, "volume_Å3_per_atom": 49.69, "magnetic_order": "none", "formation_energy_with_spin_orbit_eV_per_atom": -0.759, "band_gap_with_spin_orbit_eV": 0.73, "least_direct_gap_with_spin_orbit_eV": 0.95, "dimensions_of_bonding": 3, "is_polar": false, "nearest_neighbours_Å": {"Cs–Te": 3.78, "Cs–Sb": 3.85, "Cs–Cs": 3.87}, "neighbours": {"Cs1": "2 Sb at 4.01 Å, 2 Te at 4.04 Å and 7 Cs (1 at 4.09, 2 at 4.20 and 4 at 4.28 Å)", "Cs2": "8 Cs (2 at 3.87, 4 at 4.01 and 2 at 4.20 Å), 4 Sb (2 at 4.14 and 2 at 4.56 Å) and 2 Te at 4.62 Å", "Cs3": "1 Te at 3.78 Å, 3 Sb (2 at 3.85 and 1 at 3.98 Å) and 6 Cs at 3.87 to 4.28 Å", "Sb": "12 Cs at 3.85 to 4.56 Å [distorted anticuboctahedron]", "Te": "12 Cs (4 at 3.78, 4 at 4.04 and 4 at 4.62 Å)"}, "lowest_mixture_of_other_formulas": [{"formula": "Cs3Sb", "space_group": "Pmmn", "share_of_atoms": 0.727, "formation_energy_eV_per_atom": -0.578, "structure_is_from": "our own calculations"}, {"formula": "Cs2Te", "space_group": "Pnma", "share_of_atoms": 0.273, "formation_energy_eV_per_atom": -1.257, "structure_is_from": "the Materials Project"}], "energy_above_that_mixture_meV_per_atom": 5}, "structure": {"cell": {"a": 6.312, "b": 9.122, "c": 18.987}, "sites": [["Cs", "4g", 0, 0.2759, 0], ["Cs", "4i", 0, 0, 0.1774], ["Cs", "8l", 0, 0.2332, 0.3476], ["Sb", "4j", 0.5, 0, 0.3184], ["Te", "2b", 0, 0.5, 0.5]], "relaxed_in": "r²SCAN+rVV10", "before_relaxation": {"source": "a calculated one from the Alexandria database", "space_group": "Immm", "cell": {"a": 6.457, "b": 9.244, "c": 19.691}, "sites": [["Cs", "4g", 0, 0.2737, 0], ["Cs", "4i", 0, 0, 0.1841], ["Cs", "8l", 0, 0.235, 0.3496], ["Sb", "4j", 0.5, 0, 0.3194], ["Te", "2b", 0, 0.5, 0.5]]}}, "notes_on_the_results": {"notes": ["The relaxed crystal is itself among the listed phases, one from Alexandria.", "No moments survive from a start with parallel spins.", "The band gap is indirect, from a point near k = (0.42, 0, 1) to Γ. The least direct gap lies at Γ. Here k is in the reciprocal axes of the conventional cell."], "on_the_method": {"known_error": "On compounds with a large volume per atom in our tests, it missed measured formation enthalpies by 0.06 eV per atom and volumes by 1.7% on average. Its competing phases and elements may have used any of our builds. Put on one zero, their energies agreed within 0.13 meV per atom in nine of ten, but about one magnetic run in fifty ended in another state."}}, "run_times": {"relaxation_and_ground_state": ["The learned potential PET-MAD, first guess at the structure, which DFT may not use (11 atoms): 14 s on 4 vCPUs (Intel Xeon).", "r²SCAN+rVV10 single point, 2 runs (11 atoms): 24 s (24 k-points) and 45 s (16 k-points, spin-polarised) on 4 vCPUs (Intel Xeon).", "r²SCAN+rVV10 relaxation, 2 runs (11 atoms): 12 s (64 k-points, 2 steps) and 20 s (48 k-points, 6 steps) on 16 vCPUs (Intel Xeon).", "r²SCAN+rVV10 single point with band energies, 2 runs (11 atoms, 48 k-points): 10 s (bands at 17 k-points) and 12 s (bands at 42 k-points) on 16 vCPUs (Intel Xeon).", "r²SCAN+rVV10 single point with band energies (11 atoms, 48 k-points, bands at 10 k-points): 27 s on 4 vCPUs (Intel Xeon).", "r²SCAN+rVV10+SOC single point with band energies (11 atoms, 24 k-points, bands at 11 k-points): 22 s on 16 vCPUs (Intel Xeon).", "Together these used 28 vCPU-minutes."]}}